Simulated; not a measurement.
{"material": "amorphous Ni₆₀B₂₅Fe₁₅", "nominal_atomic_percent": {"B": 25.0, "Fe": 15.0, "Ni": 60.0}, "how_its_cells_were_made": "The learned potential PET-OMat-S 1.0 cooled 6 melts of about 100 atoms (starting temperature 2600 to 2800 K) at 71 to 76 K/ps, with its pressure corrected to DFT's, to 45% of their starting temperature, and then to 300 K in a few ps. VASP, in r²SCAN at one k-point, with collinear spin from a ferromagnetic start, then relaxed each glass's atoms and volume at 0 K. So fast a quench leaves more disorder than a real glass has, and the composition may really crystallise or unmix.", "cell": "Number 6 of 6. One cell's values scatter about the glass's.", "atoms_in_the_cell": {"B": 26, "Fe": 15, "Ni": 61}, "structure": {"method": "A learned potential's quench, relaxed in r²SCAN by VASP.", "cubic_cell_side_angstrom": 9.905, "positions_angstrom": {"B": [[5.38, 3.55, 3.94], [2.35, 4.66, 5.04], [6.45, 8.88, 9.81], [6.86, 9.7, 3.18], [9.45, 5.29, 6.21], [2.97, 3.94, 9.62], [7.28, 6.23, 4.27], [9.73, 0.02, 1.72], [3.77, 8.36, 0.57], [1.84, 8.26, 5.58], [4.4, 1.48, 1.59], [0.28, 4.91, 8.74], [5.29, 2.58, 7.81], [5.8, 8.26, 6.75], [3.16, 8.88, 4.37], [1.71, 3.63, 2.48], [8.61, 7.4, 8.28], [1.55, 7.3, 1.75], [8.51, 2.68, 0.64], [6.85, 5.35, 9.26], [2.71, 5.46, 6.58], [4.62, 5.64, 1.7], [8.75, 2.98, 4.06], [1.61, 0.14, 9.27], [2.34, 7.31, 7.08], [0.22, 0.95, 8.46]], "Fe": [[4.34, 4.68, 5.43], [6.78, 3.27, 9.36], [3.42, 6.78, 4.87], [2.91, 6.24, 0.76], [4.46, 2.55, 9.65], [7.3, 1.4, 4.87], [9.48, 7.9, 1.8], [8.43, 5.79, 2.24], [7.28, 2.31, 7.27], [8.38, 1.49, 2.52], [3.67, 1.09, 7.48], [8.14, 6.9, 6.24], [5.5, 1.46, 3.36], [3.74, 7.58, 2.57], [9.01, 9.46, 3.62]], "Ni": [[4.84, 8.64, 8.59], [4.84, 3.57, 1.91], [6.84, 4.37, 5.21], [8.34, 5.1, 7.87], [9.78, 8.66, 5.76], [8.67, 4.63, 0.26], [1.1, 4.25, 6.85], [2.22, 5.53, 8.55], [5.16, 8.83, 4.15], [5.81, 6.71, 5.57], [0.89, 5.71, 2.72], [8.8, 0.53, 6.99], [1.06, 6.28, 5.27], [8.18, 1.05, 9.37], [9.59, 3.51, 2.22], [1.05, 1.31, 2.87], [5.83, 0.31, 6.57], [3.17, 5.03, 3.1], [0.9, 1.81, 6.78], [0.45, 6.57, 0.11], [6.5, 5.17, 1.23], [3.99, 0.79, 5.03], [5.55, 5.57, 3.45], [1.43, 8.17, 3.55], [2.75, 2.68, 5.8], [6.46, 1.75, 1.18], [3.25, 0.23, 2.75], [5.87, 0.86, 8.91], [0.99, 3.45, 4.3], [5.94, 4.52, 7.41], [7.74, 9.41, 1.31], [7.15, 3.52, 2.92], [3.75, 8.71, 6.38], [0.38, 6.74, 7.55], [2.4, 8.04, 9.03], [5.28, 2.56, 5.8], [4.18, 6.5, 7.41], [7.35, 8.92, 8.03], [1.76, 0.31, 5.01], [1.62, 9.21, 1.22], [1.24, 4.27, 0.55], [6.86, 7.62, 2.78], [4.7, 5.03, 9.52], [5.32, 9.46, 1.57], [9.02, 7.22, 4.04], [3.48, 0.36, 0.04], [9.67, 8.93, 9.28], [8.94, 3.3, 6.08], [3.63, 3.77, 7.67], [0.35, 1.53, 0.57], [9.51, 2.97, 8.56], [5.37, 7.2, 0.58], [2.02, 2.24, 8.84], [6.46, 6.77, 8.03], [7.29, 8.83, 5.18], [9.62, 1.39, 4.85], [7.78, 7.2, 0.15], [1.46, 9.43, 7.35], [2.61, 2.38, 1.27], [3.34, 2.69, 3.59], [8.95, 4.92, 4.35]]}}, "density": {"method": "The volume that VASP's r²SCAN gave after the learned potential's quench.", "known_error": "Against 31 measured amorphous metals it was 3% high on average, and its root-mean-square error in a change was 9%.", "g_per_cm3": 8.03}}